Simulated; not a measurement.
{"material": "amorphous Ge₂₆Te₃₉Se₃₅", "family": "selector and phase-change alloys", "design": {"base": "Ge", "second": "Se", "second_percent": 35, "third": "Te", "third_percent": 39, "fourth": null, "fourth_percent": 0}, "nominal_atomic_percent": {"Ge": 26.0, "Se": 35.0, "Te": 39.0}, "method": "A learned potential (a NEP) cooled 6 melts of about 100 atoms (starting temperature 1200 K) at 0.7 K/ps, under 0.3 GPa, and another, PET-MAD, annealed them. r²SCAN+rVV10 then relaxed each glass's atoms and volume at 0 K. The melts were cooled under a load, which was chosen to bring six trial glasses near their measured densities. So fast a quench leaves more disorder than a real glass has, and the composition may really crystallise or unmix. The cells were relaxed in r²SCAN+rVV10 at one k-point, without spin, first by VASP and then more tightly by our DFT code, which moved a cell's atoms by up to 0.14 Å. The density, the neighbours, the spectrum and HSE06's levels are our DFT code's, of the cells as it left them. The moduli, the formation energy and any dielectric constant are VASP's, of the cells as VASP had left them. A cell counts as relaxed if no force is over 0.15 eV/Å. A learned potential proposes how the ions follow a strain or a field, and directions in which it slides are pinned. That can leave one cell's modulus a fifth too high. The moduli are Voigt's averages, an upper bound. Neighbours are counted within 0.4 Å of the sum of their covalent radii but not across four-membered rings, and their means are over the atoms. The mean bond length averages each kind of bond's median. The formation energy is from the elements' crystals and molecules, whose runs had their own cutoff and k-meshes, with no correction. The electrons' responses are plain r²SCAN's. The spectrum is our DFT code's, of independent electrons on a 2×2×2 mesh, with the empty bands raised by HSE06's shift. Tauc's line is fitted where α is 100,000 to 400,000 per cm. The index is at 1550 nm, from that spectrum alone. The index leaves out the defects' absorption, below the Tauc gap or under 0.25 eV in r²SCAN. From that cut up to the foot of the range of Tauc's fit, or to 0.2 eV above the cut if that is higher, ε₂ is capped by a curve of Tauc's form, (1 − cut/E)², which is scaled to meet the spectrum there, so that ε₂ falls to zero with no step. That shape is a choice. The index's standard error holds the cut and the cap still. A nearly gapless cell's index can be a fifth from the others'. The gap between a cell's HSE06 levels is left out where its gap at Γ in r²SCAN+rVV10 is under 0.25 eV, as such a cell may have a lower state with spin. In plain r²SCAN the mean gap of the cells whose HSE06 gaps are given is 0.69 eV at Γ, but 0.57 eV on the spectrum's mesh, so a gap at Γ can overstate a cell's band gap.", "check_against_measurements": {"summary": "Against measurements on chalcogenide films and glasses, this method's mean error, and its root-mean-square error in a change, were: density 3% low and 4% (32 cases, and 1 with no value); Young's modulus 14% low and 20% (32 cases); index 7% high and 11% (18 cases); dielectric constant κ 4% high and 24% (8 cases, and 2 with no value); Tauc gap 22% low and 29% (27 cases). Over amorphous materials of all sorts, they were 1% high and 2% for 50 bond lengths, and 1% high and 13% for 53 coordination numbers. Between like materials the Tauc gap did no better than predicting no change. There were too few cases to judge dielectric constant κ. No formation energy or thermal conductivity was compared. The check didn't have the cap on the spectrum, or our DFT code's relaxation, spectra and levels, so the errors with those are untested.", "properties": {"density": {"bar": "met", "least_change_taken_as_resolved": "10%"}, "Young's modulus": {"bar": "missed, with an error in a change of 20%, against a bar of 13% and 44% for predicting no change", "least_change_taken_as_resolved": "22%"}, "refractive index": {"bar": "missed, with an error in a change of 11%, against a bar of 3.5% and 22% for predicting no change", "least_change_taken_as_resolved": "13%"}, "mean bond length": {"bar": "missed, with an error in a change of 2.7% among films, against a bar of 2% and 22% for predicting no change", "least_change_taken_as_resolved": "4%"}, "mean coordination number": {"bar": "missed, with an error in a change of 13% (15% among films), against a bar of 10% and 69% for predicting no change", "least_change_taken_as_resolved": "17%"}}, "failed": {"Tauc gap, between like materials": "an error in a change of 29%, against a bar of 9% and 24% for predicting no change"}}, "density_g_per_cm3": {"mean": 4.877, "standard_error": 0.03, "cells": 6}, "youngs_modulus_gpa": null, "refractive_index": {"mean": 3.23, "standard_error": 0.07, "cells": 6}, "tauc_gap_ev": {"mean": 0.963, "standard_error": 0.052, "cells": 6}, "mean_coordination": {"mean": 2.55, "standard_error": 0.011, "cells": 6}, "mean_bond_length_angstrom": {"mean": 2.524, "standard_error": 0.004, "cells": 6}, "formation_energy_ev_per_atom": {"mean": -0.064, "standard_error": 0.003, "cells": 6}, "reuss_lower_bound_on_youngs_modulus_gpa": null, "neighbours": {"Ge": {"Ge": {"number": 0.064, "median_distance_angstrom": 2.474}, "Se": {"number": 2.462, "median_distance_angstrom": 2.385}, "Te": {"number": 1.378, "median_distance_angstrom": 2.616}}, "Se": {"Ge": {"number": 1.829, "median_distance_angstrom": 2.385}, "Te": {"number": 0.176, "median_distance_angstrom": 2.582}}, "Te": {"Ge": {"number": 0.919, "median_distance_angstrom": 2.616}, "Se": {"number": 0.158, "median_distance_angstrom": 2.582}, "Te": {"number": 1.043, "median_distance_angstrom": 2.786}}}, "spectrum": {"note": "Near and below the gap it includes the defect states that so fast a quench leaves. There one cell's transition can dominate, and so coarse a mesh can exaggerate it. Points that those lowest transitions dominate are left out.", "photon_energy_ev": [1.0, 1.5, 2.0, 2.5, 3.0, 3.5, 4.0], "epsilon_2": [0.787, 3.526, 6.82, 9.155, 9.709, 8.79, 8.112]}, "each_cells_hse06_gap_between_levels_at_gamma_ev": [1.092, null, 1.159, 1.025, 0.778, 1.18], "hse06_shift_of_the_spectrum_ev": 0.4, "each_cells_refractive_index": [3.103, 3.225, 3.247, 3.19, 3.534, 3.057], "notes_on_the_results": {"why_null": "Values of youngs_modulus_gpa and reuss_lower_bound_on_youngs_modulus_gpa that aren't known to be sound are left out.", "remarks": ["Cell 1 gave no response to a field. The electrons didn't reach self-consistency.", "Cell 2 gave no response to a field. As VASP had left it, its gap in r²SCAN is under 0.25 eV, which is too narrow for a finite field.", "Cell 3 gave no response to a field. The electrons didn't reach self-consistency.", "HSE06's highest filled and lowest empty levels at Γ may be a defect's.", "HSE06's shift is how much further apart it puts the six levels on each side of the gap, on average, than r²SCAN does.", "Tauc's line is fitted to the cells' mean r²SCAN spectrum of independent electrons, raised by HSE06's shift, where α is 100,000 to 400,000 cm⁻¹.", "The cells that have a spectrum have a mean density of 4.877 g/cm³.", "The index depends on the place and the shape of its cut. With a linear ramp from 0.2 eV below the cut to 0.2 eV above it, in place of the cap, it would be 3.264."]}, "run_times": ["melt and quench on a learned NEP in LAMMPS, and an anneal on PET-MAD-S 1.6, 6 runs (100 atoms): 1,046 to 1,864 s each on 4 vCPUs (AMD EPYC).", "r²SCAN+rVV10 relaxation in our DFT code, 6 runs (100 atoms): 127 to 200 s each on 8 vCPUs (AMD EPYC).", "r²SCAN optical spectrum and HSE06 levels in our DFT code, 6 runs (100 atoms): 138 to 329 s each on 16 vCPUs (AMD EPYC, Intel Xeon)."]}